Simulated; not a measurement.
{"formula": "Sr5PdAu2", "space_group": "I4/mcm", "property": "orbital make-up of the electronic states", "method": {"name": "r²SCAN, with Löwdin's projections of the states", "program": "our DFT code", "known_error": "In our tests on 61 crystals, our DFT code and VASP agreed within 0.05 eV on a centre and 1 point on a share nine times in ten, but another choice of orbitals often changes a share by 10 to 60% of itself, and typically moves a centre by 0.1 eV, or by 0.3 for an early metal's d and 0.7 for a metal's p."}, "notes": ["Our DFT code projects the states on free atoms' orbitals, made orthogonal by Löwdin's method, and our own script averages over energy, so counts and shares are approximate.", "A shell's centre is the mean energy of the middle 80% of its filled states, over all its element's atoms, and its marks are the means around their 10% and 90% points. Its count includes its share of the bonds, so a formally empty shell has one too.", "Energies are from the Fermi level, and states are counted down to −12 eV. A shell may have gaps between its marks, so its centre is a mean and needn't be a level. Weight in a distant band can pull a mark far out, and the centre too.", "Densities of states are of both spins, and are converged to about 5%, except beside narrow peaks and in dips. Those at the Fermi level are averaged over about 0.1 eV, so beside a steep edge they take in its tail.", "The rest of the states lies in shells that aren't named, such as most elements' outer s, or in no orbital, as between the atoms. Most metals' empty p shells aren't projected on, so their neighbours' counts and shares take in part of that weight.", "The empty d shell of Sr is projected on for the shares, and not for the counts.", "The d shell of Sr is wide enough to take in part of the neighbours' states, so its weight at the Fermi level can be too high.", "These states are calculated without spin–orbit coupling, which would split Au 5d."], "structure": {"cell": {"a": 8.181, "c": 15.685}, "sites": [["Sr", "4c", 0, 0, 0], ["Sr", "16l", 0.1742, 0.6742, 0.1439], ["Pd", "4a", 0, 0, 0.25], ["Au", "8h", 0.3768, 0.8768, 0]], "relaxed_in": "r²SCAN", "starting_structure": "a calculated one from the Alexandria database"}, "values": {"filled_shells": {"Pd 4d": {"electrons_per_atom": 9.7, "centre_eV": -2.36, "lower_mark_eV": -2.5, "upper_mark_eV": -2.3}, "Au 5d": {"electrons_per_atom": 9.9, "centre_eV": -4.86, "lower_mark_eV": -5.4, "upper_mark_eV": -4.3}}, "states_at_the_fermi_level_per_eV_per_atom": 0.63, "mean_states_per_eV_per_atom_in_ranges_from_the_fermi_level": {"−1.5 to 0 eV": 0.46, "−0.3 to 0 eV": 0.52, "0 to 0.3 eV": 0.57, "0 to 1.5 eV": 1.0}, "shares_at_the_fermi_level_percent": {"Sr 4d": 62, "Pd 4d": 2, "Au 5d": 2, "the rest": 34}, "states_at_the_fermi_level_per_eV_per_atom_of_its_element": {"Sr 4d": 0.62, "Pd 4d": 0.12, "Au 5d": 0.043}}, "ground_state": {"method": "r²SCAN", "program": "our DFT code", "energy_above_hull_meV_per_atom": 32, "magnetic_order": "none"}, "notes_on_the_results": {"notes": ["Within 1.5 eV of the Fermi level the density of states, per eV and atom and averaged over about 0.1 eV, is highest (1.39) at +0.80 eV. It stays above half of that from +0.38 to +1.48 eV. Within 1.5 eV of the Fermi level it is lowest (0.25) at −1.15 eV."]}, "run_times": {"this_property": ["Our DFT code, r²SCAN single point with density of states, 2 runs (16 atoms, 5×5×5 k-mesh, 9×9×9 k-mesh for the density of states): 39 to 40 s each on 16 vCPUs (AMD EPYC).", "Of these, the runs added for the analysis of the shells (methods run: r²SCAN) used 10 vCPU-minutes.", "Of these, the runs added for the analysis of the Fermi level (methods run: r²SCAN) used 11 vCPU-minutes.", "A calculation may also rest on runs that weren't added for it."]}}